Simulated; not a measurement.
{"property": "core-level binding energies and their shifts (XPS)", "surface": "hydroxylated monoclinic HfO₂(-111), with 2.3 terminal OH and 2.3 bridging OH per nm²", "species": "What this step leaves on the surface.", "step": "Later ligand exchange, on hydroxylated monoclinic HfO₂(-111), with 2.3 terminal OH and 2.3 bridging OH per nm²: first HfI₄ binds at O–H and loses I as HI; and in this step the grafted group loses I as HI to another O–H", "equation": "O–H* + O–HfI₃* → (O)₂HfI₂* + HI", "notation": "A star marks what is bound to the surface. The atoms before a grafted atom count the surface's hydrogens that its ligands have taken, and it may be bonded to more.", "molecules": ["HfI₄, hafnium tetraiodide", "HI, hydrogen iodide"], "structure_from": "r²SCAN+rVV10 in our DFT code relaxed it, after a search with a learned potential. In that functional the step's energy is +1.83 eV, where a negative one is downhill. That doesn't show that the step occurs, and the product may have lower forms.", "series": ["Core levels after a step on several surfaces: first HfI₄ binds at X–H and loses I as HI; and in this step the grafted group loses I as HI to another X–H, changing the surface", "Core levels after a step on hydroxylated monoclinic HfO₂(-111), with 2.3 terminal OH and 2.3 bridging OH per nm²: first HfL₄ binds at O–H and loses L as HL; and in this step the grafted group loses L as HL to another O–H, changing the ligand L", "Core levels after a step on hydroxylated monoclinic HfO₂(-111), with 2.3 terminal OH and 2.3 bridging OH per nm²: HfI₄ loses one I after another, the first as it arrives from the gas, changing the number of ligands already lost"], "slab": "The slab was cut from the bulk crystal, with 3 trilayers, of which the lowest is held. Water was split on it, at places that were sought with the learned potential PET-MAD and ranked in r²SCAN+rVV10. Its back has the same ending, which is held too. Here its cell has 78 O, 37 Hf, 10 H and 2 I in all, on 1.31 nm², which makes 0.76 of the added species per nm². A terminal OH can lean over to bridge two Hf at almost no change of energy, so an adsorbate can move it. On the like face of ZrO₂ every OH is bridging.", "definition": "A binding energy is the energy that takes one electron out of that atom's core shell, with the other electrons relaxed and the nuclei held, as in the main line of an X-ray photoelectron spectrum (XPS). It counts from the clean face's vacuum level, with the substrate's own lines held where they are on the clean face, as spectra are aligned in practice. A measured spectrum counts from the sample's Fermi level, and so lies several eV lower, so it's the distances between the lines here, the substrate's included, that compare with one. A shift is this line less the other, so that a positive one is a higher binding energy. Its initial-state part is the change in the depth of the shell's Kohn–Sham level without a hole, and its final-state part is the rest, which is negative where the hole is better screened. Satellites, multiplets and vibrations are left out.", "method": "Plane-wave PAW DFT in VASP 6.6.1, in r²SCAN, HSE06 and PBEsol, all on that one structure, with a cutoff of 450 eV, real-space projectors, Gaussian smearing of 0.05 eV, the Γ point, and the Coulomb kernel cut off across the vacuum. The PAW files are O, Hf_sv_GW, H and I. Each energy is the difference of two self-consistent total energies, with and without the hole (ΔSCF). The hole is spherical and has no spin, and the rest of the core is frozen. The runs have no spin. The electron leaves the slab. Our own classical correction turns the thin slab, with a hole in every cell, into a thick solid with one hole. It treats the hole as a charge in a layered dielectric (after Komsa and Pasquarello, Phys. Rev. Lett. 110, 095505, 2013), whose permittivity is the slab's own answer to a field in r²SCAN. With a hole the bands' fillings are held, with few or no empty bands, so VASP's warnings of too few bands and of their order are expected. The energy is minimised until a step gains under 3 meV, or for at most 16 steps (twice, if those still gain over 30), in PBEsol from the ground state's orbitals, and then in each other functional from the last one's. That aims at the state which grows out of the ground state, though where the hole pulls an empty level down, electrons can drift into it. Charges are Bader's, from critic2, and count the hole's own. They're only a rough guide to a shift, since a hole makes its atom's basin swell, and the border between two atoms of one element moves easily. So a species' gain of Bader electrons overstates what the hole draws from the slab, most of all where its atom is bonded to the surface. A bond here is a distance within about 0.4 Å of the sum of two covalent radii.", "scale": "The calculation gives only differences, so each functional is made to match one measured line of each element, which no shift depends on: Hf 4f7/2 at 14.2 eV from the Fermi level in hafnium (as given by the X-Ray Data Booklet), with HSE06 made to match r²SCAN on HfCl4 gas instead; I 3d5/2 at 627.56 eV in HI gas (as given by Beach, 1985); O 1s at 539.9 eV in H2O gas (as given by Ozaki et al., 2016). ", "known_errors": "Our lab check was on OH, water and small molecules on oxides, half of them on TiO₂. r²SCAN missed 14 measured shifts between two lines of one element in one sample by 0.30 eV on average, or 11% of their mean size (HSE06 by 0.31 eV and PBEsol by 0.29 eV), and by 1.1 at most, and had the right sign in 14 of the 14 of 0.2 eV or more. It missed 4 distances between lines of unlike elements by 0.34 eV on average, or 0.16% (HSE06 by 0.26 eV and PBEsol by 0.53 eV), and by 0.5 at most. That met our own marks. It had no case like this one, with such a species on this sort of substrate, so these values' errors may be larger. A transition metal's own line in a compound is less sure: r²SCAN missed 6 measured shifts of Ti, Cr, Fe and Co between gases by 0.45 eV on average, or 18% (HSE06 by 0.30 eV). The scale of Hf is set in a metallic crystal, and carries over to other materials less well. On such scales r²SCAN's binding energies of gases were off from measurements by -0.1 to +0.1 eV for Sn, -1.2 to -0.3 eV for Ti, -1.1 to -0.3 eV for Cr, +0.3 to +0.4 eV for Fe and +0.2 to +0.9 eV for Co (at most 0.3%), and no other element was tested. A distance between such a line and another element's has that error too, and shifts between like compounds should be surer. On the molecules by which we chose the PAW files, r²SCAN's shifts differed on average from those of all-electron PySCF, whose whole core relaxes, by 0.04 eV for Hf (2%; 3 molecules; 0.25 eV in the final-state part alone), 0.05 eV for I (1%; 3 molecules; 0.32 eV in the final-state part alone) and 0.03 eV for O (2%; 8 molecules; 0.05 eV in the final-state part alone). In tests on a few insulators and semiconductors, a line moved by 0.03 eV on average and 0.16 at most with the holes twice as far apart, at the same coverage (21 holes, in PBEsol); by 0.03 eV on average and 0.10 at most with a thicker slab (9 holes, in PBEsol); by 0.01 eV on average and 0.08 at most with a finer k-mesh (15 holes, in PBEsol); by 0.03 eV on average and 0.13 at most with a cutoff of 600 eV and exact projectors (9 holes, in r²SCAN). Between our thin slabs of one compound, the distance of the substrate's own lines from each other varies by up to about 0.4 eV (0.7 in SrTiO₃). No shift of a surface species from a free molecule was checked against measurements, and such a one also has the error of the face's vacuum level. The lines are for this coverage, and include the field of the species in the other cells. In three PBEsol tests outside metals, a quarter of the coverage moved a line by 0.14 to 0.37 eV, or 14 to 27% of the species' change to the vacuum level. A line also depends on its structure: bonds 0.02 Å shorter moved one molecule's Hf 4f by 0.22 eV.", "substrate": {"about": "Its own lines are of a hole on one atom near the clean slab's middle, which is only 5 Å under its outermost atoms, moved by their initial-state shifts to the mean of that element's atoms there.", "binding_energy_eV": {"Hf 4f7/2": {"r²SCAN": 21.33, "HSE06": 21.31, "PBEsol": 20.97}, "O 1s": {"r²SCAN": 535.2, "HSE06": 535.2, "PBEsol": 535.35}}, "standard_deviation_of_those_atoms'_levels_in_r²SCAN_eV": {"Hf": 0.05, "O": 0.21}, "electronic_permittivity_in_the_slab's_middle_in_r²SCAN": 4.5, "change_of_the_vacuum_level_from_the_clean_face's_in_r²SCAN_eV": 0.97}, "lines": [{"line": "Hf 4f7/2", "atom": "Hf1", "which_is": "Hf in HfI2, bonded to 2 I, and to 3 O of the surface", "atoms_like_it_with_itself": 1, "bond_lengths_ang": {"I": [2.73, 2.93], "surface O": [1.88, 2.02, 2.12]}, "height_over_the_clean_face's_outermost_heavy_atom_ang": 0.5, "binding_energy_eV": {"r²SCAN": 21.07, "HSE06": 21.07, "PBEsol": 20.74}, "shifts": [{"from": "the substrate's own line", "eV": {"r²SCAN": -0.26, "HSE06": -0.24, "PBEsol": -0.23}, "initial-state_part_in_r²SCAN_eV": -0.19, "final-state_part_in_r²SCAN_eV": -0.07}, {"from": "free HfI4's Hf bonded to 4 I", "eV": {"r²SCAN": -2.22, "HSE06": -2.27, "PBEsol": -2.22}, "initial-state_part_in_r²SCAN_eV": -1.77, "final-state_part_in_r²SCAN_eV": -0.45}], "in_r²SCAN": {"bader_charge_without_and_with_the_hole_e": [2.35, 2.34], "species'_gain_of_bader_electrons_with_the_hole": 0.52, "correction_for_the_hole's_images_already_included_eV": 2.7}}, {"line": "I 3d5/2", "atom": "I2", "which_is": "I in HfI2, bonded to Hf, and to Hf of the surface", "atoms_like_it_with_itself": 1, "bond_lengths_ang": {"Hf": [2.93], "surface Hf": [3.21]}, "hydrogen_bonds": ["accepted from O, 2.63 Å from the H"], "height_over_the_clean_face's_outermost_heavy_atom_ang": 1.4, "binding_energy_eV": {"r²SCAN": 624.06, "HSE06": 624.11, "PBEsol": 624.12}, "shifts": [{"from": "free HfI4's I bonded to Hf", "eV": {"r²SCAN": -2.24, "HSE06": -2.24, "PBEsol": -2.2}, "initial-state_part_in_r²SCAN_eV": -1.34, "final-state_part_in_r²SCAN_eV": -0.9}], "in_r²SCAN": {"bader_charge_without_and_with_the_hole_e": [-0.62, 0.08], "species'_gain_of_bader_electrons_with_the_hole": 0.24, "correction_for_the_hole's_images_already_included_eV": 2.71}}, {"line": "I 3d5/2", "atom": "I3", "which_is": "I in HfI2, bonded to Hf", "atoms_like_it_with_itself": 1, "bond_lengths_ang": {"Hf": [2.73]}, "height_over_the_clean_face's_outermost_heavy_atom_ang": 3.0, "binding_energy_eV": {"r²SCAN": 624.15, "HSE06": 624.19, "PBEsol": 624.18}, "shifts": [{"from": "free HfI4's I bonded to Hf", "eV": {"r²SCAN": -2.15, "HSE06": -2.15, "PBEsol": -2.14}, "initial-state_part_in_r²SCAN_eV": -1.48, "final-state_part_in_r²SCAN_eV": -0.67}], "in_r²SCAN": {"bader_charge_without_and_with_the_hole_e": [-0.59, 0.14], "species'_gain_of_bader_electrons_with_the_hole": 0.23, "correction_for_the_hole's_images_already_included_eV": 2.92}}, {"line": "Hf 4f7/2", "atom": "Hf4", "which_is": "surface Hf bonded to 6 O, and to I of the species", "atoms_like_it_with_itself": 1, "bond_lengths_ang": {"O": [2.03, 2.08, 2.09, 2.11, 2.26, 2.27], "species I": [3.21]}, "height_over_the_clean_face's_outermost_heavy_atom_ang": -1.8, "binding_energy_eV": {"r²SCAN": 21.37, "HSE06": 21.37, "PBEsol": 21.0}, "shifts": [{"from": "the substrate's own line", "eV": {"r²SCAN": 0.05, "HSE06": 0.07, "PBEsol": 0.03}, "initial-state_part_in_r²SCAN_eV": 0.1, "final-state_part_in_r²SCAN_eV": -0.05}], "in_r²SCAN": {"bader_charge_without_and_with_the_hole_e": [2.61, 2.71], "correction_for_the_hole's_images_already_included_eV": 2.42}}, {"line": "O 1s", "atom": "O5", "which_is": "surface O bonded to 2 Hf, and to Hf of the species", "atoms_like_it_with_itself": 2, "bond_lengths_ang": {"Hf": [2.09, 2.14], "species Hf": [2.02]}, "height_over_the_clean_face's_outermost_heavy_atom_ang": -0.7, "binding_energy_eV": {"r²SCAN": 535.2, "HSE06": 535.21, "PBEsol": 535.34}, "shifts": [{"from": "the substrate's own line", "eV": {"r²SCAN": 0.0, "HSE06": 0.01, "PBEsol": -0.01}, "initial-state_part_in_r²SCAN_eV": -0.06, "final-state_part_in_r²SCAN_eV": 0.06}], "in_r²SCAN": {"bader_charge_without_and_with_the_hole_e": [-1.28, -0.78], "range_of_the_like_atoms'_initial-state_shifts_from_this_one_eV": [0.0, 0.29], "correction_for_the_hole's_images_already_included_eV": 2.51}}, {"line": "O 1s", "atom": "O6", "which_is": "surface O bonded to Hf, and to Hf of the species", "atoms_like_it_with_itself": 1, "bond_lengths_ang": {"Hf": [2.02], "species Hf": [1.88]}, "height_over_the_clean_face's_outermost_heavy_atom_ang": 0.0, "binding_energy_eV": {"r²SCAN": 534.58, "HSE06": 534.55, "PBEsol": 534.73}, "shifts": [{"from": "the substrate's own line", "eV": {"r²SCAN": -0.62, "HSE06": -0.64, "PBEsol": -0.62}, "initial-state_part_in_r²SCAN_eV": -0.6, "final-state_part_in_r²SCAN_eV": -0.02}], "in_r²SCAN": {"bader_charge_without_and_with_the_hole_e": [-1.19, -0.72], "correction_for_the_hole's_images_already_included_eV": 2.58}}], "agreement_of_the_functionals": {"shifts_whose_sign_they_agree_on": 5, "shifts_whose_sign_they_disagree_on": 0, "other_shifts_within_0.1_eV_of_zero_in_one_or_more": 2, "their_mean_span": "0.03 eV, or 3% of the shifts' mean size"}, "clean_face's_top_atoms'_binding_energies_in_r²SCAN_eV": ["O bonded to H and Hf, 0.0 Å deep: 535.96", "Hf bonded to 7 O, 1.9 Å deep: 21.28", "Hf bonded to 7 O, 2.2 Å deep: 21.59", "O bonded to H and 2 Hf, 0.6 Å deep: 536.22", "O bonded to 3 Hf, 1.3 Å deep: 534.75", "O bonded to 3 Hf, 1.2 Å deep: 535.15", "Hf bonded to 6 O, 1.9 Å deep: 21.52", "O bonded to 4 Hf, 2.8 Å deep: 535.51", "O bonded to 3 Hf, 2.0 Å deep: 534.75", "O bonded to 3 Hf, 1.7 Å deep: 535.11", "O bonded to 3 Hf, 3.2 Å deep: 535.19"], "structure": {"about": "In Å, with z along the outward normal. The atoms with lines are numbered, and the rest of the species and the slab's nearest atoms follow.", "cell_ang": [[11.87, 0.0, 0.0], [-4.945, 11.033, 0.0], [0.0, 0.0, 24.0]], "atoms": ["Hf1 0.00 0.00 0.00", "I2 2.81 0.21 0.82", "I3 -1.14 -0.54 2.42", "Hf4 2.55 0.12 -2.38", "O5 -1.55 -0.51 -1.19", "O6 -0.07 1.79 -0.56", "Hf 0.05 2.46 -2.47", "O 2.61 -0.16 -4.39", "O 4.57 0.61 -2.34", "Hf -3.20 0.30 -2.20", "O 2.15 2.13 -2.00", "O 3.51 -1.76 -2.40", "O 1.01 -1.21 -1.42", "Hf -0.54 -1.46 -2.81", "O 0.48 0.51 -3.21", "O -2.23 -0.59 -3.71", "H 4.74 -1.37 0.01", "O -1.94 1.90 -2.53", "O -1.70 -3.07 -2.31", "O -4.15 -1.61 -1.96", "O -1.02 4.28 -2.24", "Hf 5.64 -1.24 -2.45", "Hf 0.84 0.65 -5.27", "O 5.48 -1.69 -0.52"]}, "run_times": ["the ground state of a slab in VASP, in PBEsol and then r²SCAN and then HSE06, with its answer to a field (127 atoms): 3,670 s on 16 vCPUs (AMD EPYC).", "a core hole of a slab in VASP, in PBEsol and then r²SCAN and then HSE06, 6 runs (127 atoms): 2,335 to 3,286 s each on 16 vCPUs (AMD EPYC, Intel Xeon)."]}